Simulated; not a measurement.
{"formula": "Tl2Y2Te3S", "space_group": "P3m1", "property": "relaxed structure and formation energy", "method": {"name": "r²SCAN+rVV10", "program": "our DFT code"}, "notes": ["A learned potential took the relaxation's first steps, and DFT finished it. No distortion of lower symmetry was looked for, except any that an order of spins or orbitals brings, so the crystal may be unstable against one.", "The values with spin–orbit coupling rest on a further run, with no atom moved. All the others leave it out. In our tests on six compounds, our DFT code and VASP differed by 0.01 eV per atom on average in the coupling's effect on the formation energy.", "The hull is built from a list of measured and predicted phases of these elements, in the same method. Most of those were relaxed by a learned potential and then loosely by DFT, which in a few left the potential's cell as it was.", "In our tests the cohesive energies of 22 transition metals missed by 0.4 eV per atom on average, and a compound carries its elements' errors in proportion.", "Without spin–orbit coupling, which lowers free atoms of Tl, Pb, Bi and Po, the cohesive energy is too high.", "A label such as Tl1 counts that element's sites, in the structure's order.", "Our list of phases has no other structure of this formula, so none was compared.", "Without spin–orbit coupling, a narrow gap in r²SCAN+rVV10 of a compound of Sb, Te, Hg or Tl can be too wide as well as too narrow.", "With spin–orbit coupling a gap in r²SCAN+rVV10 is usually too narrow, so it needn't be nearer the real one than the gap without."], "values": {"formation_energy_eV_per_atom": -1.339, "energy_above_hull_meV_per_atom": 40, "cohesive_energy_eV_per_atom": 4.34, "band_gap_eV": 1.03, "gap_is_direct": false, "least_direct_gap_eV": 2.02, "density_g_per_cm3": 6.53, "volume_Å3_per_atom": 31.84, "magnetic_order": "none", "formation_energy_with_spin_orbit_eV_per_atom": -1.3, "band_gap_with_spin_orbit_eV": 0.67, "least_direct_gap_with_spin_orbit_eV": 1.85, "dimensions_of_bonding": 3, "is_polar": true, "nearest_neighbours_Å": {"Y–S": 2.79, "Y–Te": 3.05, "Tl–S": 3.34, "Tl–Te": 3.38}, "neighbours": {"Tl1": "3 S at 3.34 Å and 3 Te at 3.38 Å", "Tl2": "6 Te (3 at 3.38 and 3 at 3.47 Å) [TlTe₆ trigonal prism]", "Y1": "3 S at 2.79 Å and 3 Te at 3.09 Å [YS₃Te₃ octahedron, angles 86 to 100°]", "Y2": "6 Te (3 at 3.05 and 3 at 3.07 Å) [YTe₆ octahedron]", "Te1 and Te3": "3 Y at 3.07 to 3.09 Å and 3 Tl at 3.38 Å", "Te2": "3 Y at 3.05 Å and 3 Tl at 3.47 Å", "S": "3 Y at 2.79 Å and 3 Tl at 3.34 Å"}, "lowest_mixture_of_other_formulas": [{"formula": "TlYTe2", "space_group": "R-3m", "share_of_atoms": 0.625, "formation_energy_eV_per_atom": -1.244, "structure_is_from": "the Materials Project"}, {"formula": "Y2S3", "space_group": "Pnma", "share_of_atoms": 0.208, "formation_energy_eV_per_atom": -2.427, "structure_is_from": "the Materials Project"}, {"formula": "Tl9YTe6", "space_group": "I4/m", "share_of_atoms": 0.167, "formation_energy_eV_per_atom": -0.573, "structure_is_by_analogy": true}], "energy_above_that_mixture_meV_per_atom": 40}, "structure": {"cell": {"a": 4.281, "c": 16.047}, "sites": [["Tl", "1a", 0, 0, 0], ["Tl", "1b", "1/3", "2/3", 0.4799], ["Y", "1c", "2/3", "1/3", 0.2209], ["Y", "1c", "2/3", "1/3", 0.7428], ["Te", "1a", 0, 0, 0.3366], ["Te", "1a", 0, 0, 0.6317], ["Te", "1b", "1/3", "2/3", 0.8567], ["S", "1b", "1/3", "2/3", 0.1401]], "relaxed_in": "r²SCAN+rVV10", "before_relaxation": {"source": "a calculated one from the Open Quantum Materials Database", "space_group": "P3m1", "cell": {"a": 4.321, "c": 16.24}, "sites": [["Tl", "1a", 0, 0, 0], ["Tl", "1b", "1/3", "2/3", 0.4806], ["Y", "1c", "2/3", "1/3", 0.2225], ["Y", "1c", "2/3", "1/3", 0.7436], ["Te", "1a", 0, 0, 0.3376], ["Te", "1a", 0, 0, 0.6338], ["Te", "1b", "1/3", "2/3", 0.8569], ["S", "1b", "1/3", "2/3", 0.1435]]}}, "notes_on_the_results": {"notes": ["Through its 3 Te and 3 S, Tl1 shares edges with 6 Tl and 6 Y, and corners with 6 Y. Through its 6 Te, Tl2 shares edges with 6 Tl and 6 Y, and corners with 6 Y. Through its 3 Te and 3 S, Y1 shares edges with 6 Tl and 6 Y, and corners with 6 Tl. Through its 6 Te, Y2 shares edges with 6 Tl and 6 Y, and corners with 6 Tl.", "The formation energy is relative to hcp Tl, hcp Y (ferromagnetic in r²SCAN+rVV10, unlike the real metal; the moments lower that metal by about 40 meV per Y atom), trigonal Te and orthorhombic S₈.", "The Y₂S₃ in the mixture lies 10 meV per atom below a measured form, which is in space group P2_1/m (COD 4030479).", "No moments survive from a start with parallel spins.", "The band gap is indirect, from Γ to L. The least direct gap lies at Γ."], "on_the_method": {"known_error": "On compounds with a large volume per atom in our tests, it missed measured formation enthalpies by 0.06 eV per atom and volumes by 1.7% on average. Its competing phases and elements may have used any of our builds. Put on one zero, their energies agreed within 0.13 meV per atom in nine of ten, but about one magnetic run in fifty ended in another state."}}, "run_times": {"relaxation_and_ground_state": ["The learned potential PET-MAD, first guess at the structure, which DFT may not use (8 atoms): 9 s on 4 vCPUs (AMD EPYC).", "Our DFT code, r²SCAN+rVV10 single point, 2 runs (8 atoms, 36 k-points): 12 s and 14 s (spin-polarised) on 4 vCPUs (Intel Xeon).", "Our DFT code, r²SCAN+rVV10 relaxation (8 atoms, 36 k-points, 7 steps): 25 s on 4 vCPUs (Intel Xeon).", "Our DFT code, r²SCAN+rVV10 relaxation (8 atoms, 225 k-points, 5 steps): 22 s on 16 vCPUs (Intel Xeon).", "Our DFT code, r²SCAN+rVV10 single point with band energies, 3 runs (8 atoms, 54 k-points): from 21 s (bands at 12 k-points) to 41 s (bands at 51 k-points) on 4 vCPUs (Intel Xeon), summing to 91 s.", "Our DFT code, r²SCAN+rVV10+SOC single point with band energies, 2 runs (8 atoms, 36 k-points): 5 s (bands at 9 k-points) and 11 s (with a search for the band edges over many further k-points) on 16 vCPUs.", "Together these used 20 vCPU-minutes."]}}